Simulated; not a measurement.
{"material": "monolayer Sb₂Te₃ on TaSe₂", "family": "contacts to monolayer semiconductors", "design": {"channel": "Sb2Te3", "contact": "TaSe2", "face": null}, "system": "monolayer Sb₂Te₃ on TaSe₂", "channel": "Sb₂Te₃", "contact": "TaSe₂", "contact_structure": "2H", "contact_face": "(0001)", "method": "One unstrained sheet on a slab of the contact, relaxed in r²SCAN+rVV10 by our DFT code, with 0.1 eV of Gaussian smearing, from a structure that the learned potential PET-MAD had chosen and relaxed. The free sheet's HSE06 band edges, with spin–orbit shifts from r²SCAN in VASP, are placed by the electrostatic potential at the sheet's innermost atoms. The values are the cells' weighted mean.", "check_against_measurements": {"summary": "Against published spectra of 18 monolayers on clean conductors (such as those of Bruix et al.), hole barriers were 0.20 eV off (root mean square, and 0.64 at worst), and the change from one channel to another 0.13 eV off, while three monolayer transistors' electron barriers (Xing et al. and Liu et al.) were 0.16 to 0.63 eV under the calculated ones. The change from one contact to another is much less sure: in those spectra it was 0.23 eV off, no better than predicting no change (0.20), and in devices, mostly of thicker flakes that were calculated as one sheet, it was 0.34 eV off against 0.42, a gain that rests on one laboratory's series, with only 5 of 14 large calculated changes measured at half their size or more. One more measured contact gave no result, as its relaxation didn't settle. A later comparison, with one spectrum each of MoSSe, WSSe, PtTe₂, phosphorene, arsenene and PbI₂ (such as that of Sakano et al.), was worse: their hole barriers were 0.38 eV off (0.73 for phosphorene), and a change of channel 0.41 eV, against 0.73 for predicting none. Beyond those, only the dichalcogenides of Mo and W, PtSe₂, InSe and GaSe were compared. The other properties, the metallic compounds and most of the other contacts weren't.", "properties": {"electron barrier": {"bar": "missed, with an error of 0.23 eV in a change of contact in spectra, against 0.20 for predicting no change, though it met the bar in devices and, over all the spectra, for a change of channel", "least_change_taken_as_resolved": "0.45 eV"}, "hole barrier": {"bar": "missed, with an error of 0.23 eV in a change of contact in spectra, against 0.20 for predicting no change, though it met the bar in devices and, over all the spectra, for a change of channel", "least_change_taken_as_resolved": "0.45 eV"}}, "failed": {"a barrier's change between two contacts, against spectra": "an error in a change of 0.23 eV, against a bar of 0.40 and 0.20 for predicting no change, though it beat that against devices"}}, "limits": "This is an ideal, clean and static contact to an undoped sheet, unlike a metal that is evaporated straight onto one. The free sheet's edges are moved rigidly, which leaves out the contact's screening of the gap and the mixing of their states. Barriers read from transistors can be far lower. Only pure Fe, Co and Ni have spin, and no charge density wave is looked for, though a contact's free top layer can relax into one. The sheet can shift one thin slab's work function by up to about 0.3 eV.", "definitions": "The electron barrier is the sheet's conduction edge less the Fermi level, and the hole barrier the Fermi level less its valence edge. The spacing is between the two facing planes of atoms. The work of separation parts the two without letting either relax.", "free_sheet": {"structure": "quintuple layer", "lattice_A": [4.263, 4.263], "ionisation_energy_eV": 5.16, "electron_affinity_eV": 4.426}, "values": {"electron_barrier_eV": 0.552, "hole_barrier_eV": 0.182, "work_function_of_slab_underside_eV": 5.616, "vacuum_level_change_on_adding_sheet_eV": -0.622, "rigid_work_of_separation_J_per_m2": 0.296, "spacing_between_outer_planes_A": 3.387}, "cells": [{"contact_thickness": "2 layers", "contact_strains": [0.0277, 0.0277], "area_A2": 141.67, "weight": 0.399, "values": {"electron_barrier_eV": 0.558, "hole_barrier_eV": 0.176, "work_function_of_slab_underside_eV": 5.688, "vacuum_level_change_on_adding_sheet_eV": -0.684, "rigid_work_of_separation_J_per_m2": 0.28, "spacing_between_outer_planes_A": 3.405}, "largest_force_eV_per_A": 0.035, "structure_from_learned_potential": {"cell_A": [[12.79, 0.0, 0.0], [-6.395, 11.076, 0.0], [0.0, 0.0, 34.488]], "symbols": ["Sb", "Sb", "Te", "Te", "Te", "Sb", "Sb", "Te", "Te", "Te", "Sb", "Sb", "Te", "Te", "Te", "Sb", "Sb", "Te", "Te", "Te", "Sb", "Sb", "Te", "Te", "Te", "Sb", "Sb", "Te", "Te", "Te", "Sb", "Sb", "Te", "Te", "Te", "Sb", "Sb", "Te", "Te", "Te", "Sb", "Sb", "Te", "Te", "Te", "Se", "Se", "Se", "Se", "Se", "Se", "Se", "Se", "Se", "Se", "Se", "Se", "Se", "Ta", "Ta", "Ta", "Ta", "Ta", "Ta", "Ta", "Ta", "Ta", "Ta", "Ta", "Ta", "Ta", "Se", "Se", "Se", "Se", "Se", "Se", "Se", "Se", "Se", "Se", "Se", "Se", "Se", "Se", "Se", "Se", "Se", "Se", "Se", "Se", "Se", "Se", "Se", "Se", "Se", "Se", "Ta", "Ta", "Ta", "Ta", "Ta", "Ta", "Ta", "Ta", "Ta", "Ta", "Ta", "Ta", "Ta", "Se", "Se", "Se", "Se", "Se", "Se", "Se", "Se", "Se", "Se", "Se", "Se", "Se"], "positions_A": [[-0.421, 1.37, 21.771], [-0.426, 3.832, 25.779], [1.713, 2.613, 23.794], [-0.424, 1.372, 27.488], [-0.438, 3.847, 20.066], [-2.544, 5.059, 21.774], [-2.55, 7.521, 25.776], [-0.433, 6.295, 23.796], [-2.552, 5.062, 27.488], [-2.543, 7.531, 20.081], [-4.668, 8.752, 21.802], [-4.688, 11.212, 25.777], [-2.551, 9.989, 23.812], [-4.69, 8.76, 27.485], [-4.67, 11.212, 20.081], [3.836, 1.361, 21.801], [3.833, 3.83, 25.773], [5.984, 2.593, 23.796], [3.847, 1.374, 27.486], [3.815, 3.811, 20.106], [1.701, 5.062, 21.792], [1.71, 7.529, 25.773], [3.843, 6.295, 23.784], [1.713, 5.058, 27.484], [1.706, 7.565, 20.105], [-0.422, 8.766, 21.8], [-0.425, 11.218, 25.777], [1.718, 9.98, 23.796], [-0.422, 8.75, 27.486], [-0.428, 11.216, 20.083], [8.108, 1.376, 21.78], [8.104, 3.827, 25.777], [10.24, 2.602, 23.789], [8.108, 1.374, 27.488], [8.11, 3.804, 20.073], [5.982, 5.052, 21.796], [5.977, 7.519, 25.772], [8.1, 6.293, 23.794], [5.977, 5.069, 27.483], [6.015, 7.514, 20.109], [3.85, 8.767, 21.795], [3.843, 11.218, 25.778], [5.981, 9.999, 23.793], [3.836, 8.755, 27.484], [3.868, 11.231, 20.072], [-0.028, -0.002, 16.708], [3.441, 0.866, 16.714], [0.996, 3.413, 16.692], [-1.484, 5.967, 16.711], [-3.97, 8.534, 16.708], [6.87, 1.72, 16.707], [4.426, 4.284, 16.643], [1.964, 6.8, 16.646], [-0.506, 9.362, 16.713], [10.312, 2.562, 16.727], [7.839, 5.145, 16.684], [5.37, 7.673, 16.638], [2.92, 10.203, 16.686], [1.467, 1.41, 15.082], [4.908, 2.262, 15.06], [2.443, 4.815, 15.026], [-0.031, 7.389, 15.062], [-2.476, 9.946, 15.089], [8.351, 3.132, 15.085], [5.896, 5.692, 15.018], [3.409, 8.246, 15.02], [0.948, 10.797, 15.078], [-1.0, 3.974, 15.088], [-3.45, 6.552, 15.077], [6.875, 9.106, 15.056], [10.795, 0.576, 15.085], [-0.026, 0.014, 13.453], [3.424, 0.846, 13.452], [0.952, 3.39, 13.443], [-1.494, 5.957, 13.454], [-3.943, 8.53, 13.451], [6.879, 1.711, 13.452], [4.417, 4.249, 13.414], [1.933, 6.815, 13.415], [-0.518, 9.38, 13.453], [10.313, 2.562, 13.463], [7.879, 5.115, 13.439], [5.398, 7.687, 13.411], [2.921, 10.251, 13.44], [-0.492, 1.988, 10.255], [2.952, 2.84, 10.255], [0.492, 5.396, 10.255], [-1.968, 7.952, 10.255], [-4.427, 10.508, 10.255], [6.395, 3.692, 10.255], [3.935, 6.248, 10.255], [1.476, 8.804, 10.255], [5.411, 0.284, 10.255], [9.838, 4.544, 10.255], [7.379, 7.1, 10.255], [4.919, 9.656, 10.255], [8.855, 1.136, 10.255], [1.476, 1.42, 8.638], [4.919, 2.272, 8.638], [2.46, 4.828, 8.638], [0.0, 7.384, 8.638], [-2.46, 9.94, 8.638], [8.363, 3.124, 8.638], [5.903, 5.68, 8.638], [3.443, 8.236, 8.638], [0.984, 10.792, 8.638], [-0.984, 3.976, 8.638], [-3.443, 6.532, 8.638], [6.887, 9.088, 8.638], [10.822, 0.568, 8.638], [-0.492, 1.988, 7.0], [2.952, 2.84, 7.0], [0.492, 5.396, 7.0], [-1.968, 7.952, 7.0], [-4.427, 10.508, 7.0], [6.395, 3.692, 7.0], [3.935, 6.248, 7.0], [1.476, 8.804, 7.0], [5.411, 0.284, 7.0], [9.838, 4.544, 7.0], [7.379, 7.1, 7.0], [4.919, 9.656, 7.0], [8.855, 1.136, 7.0]]}, "structure_after_dft": {"cell_A": [[12.79, 0.0, 0.0], [-6.395, 11.076, 0.0], [0.0, 0.0, 34.488]], "symbols": ["Sb", "Sb", "Te", "Te", "Te", "Sb", "Sb", "Te", "Te", "Te", "Sb", "Sb", "Te", "Te", "Te", "Sb", "Sb", "Te", "Te", "Te", "Sb", "Sb", "Te", "Te", "Te", "Sb", "Sb", "Te", "Te", "Te", "Sb", "Sb", "Te", "Te", "Te", "Sb", "Sb", "Te", "Te", "Te", "Sb", "Sb", "Te", "Te", "Te", "Se", "Se", "Se", "Se", "Se", "Se", "Se", "Se", "Se", "Se", "Se", "Se", "Se", "Ta", "Ta", "Ta", "Ta", "Ta", "Ta", "Ta", "Ta", "Ta", "Ta", "Ta", "Ta", "Ta", "Se", "Se", "Se", "Se", "Se", "Se", "Se", "Se", "Se", "Se", "Se", "Se", "Se", "Se", "Se", "Se", "Se", "Se", "Se", "Se", "Se", "Se", "Se", "Se", "Se", "Se", "Ta", "Ta", "Ta", "Ta", "Ta", "Ta", "Ta", "Ta", "Ta", "Ta", "Ta", "Ta", "Ta", "Se", "Se", "Se", "Se", "Se", "Se", "Se", "Se", "Se", "Se", "Se", "Se", "Se"], "positions_A": [[-0.424, 1.37, 21.76], [-0.422, 3.836, 25.758], [1.716, 2.61, 23.775], [-0.422, 1.372, 27.459], [-0.438, 3.842, 20.064], [-2.545, 5.056, 21.761], [-2.549, 7.524, 25.759], [-0.431, 6.294, 23.777], [-2.552, 5.06, 27.459], [-2.542, 7.523, 20.067], [-4.67, 8.748, 21.777], [-4.682, 11.214, 25.759], [-2.551, 9.987, 23.795], [-4.688, 8.758, 27.458], [-4.678, 11.21, 20.066], [3.833, 1.363, 21.772], [3.838, 3.829, 25.756], [5.981, 2.591, 23.778], [3.848, 1.373, 27.459], [3.818, 3.816, 20.089], [1.703, 5.058, 21.782], [1.711, 7.53, 25.756], [3.843, 6.293, 23.762], [1.714, 5.058, 27.456], [1.706, 7.555, 20.088], [-0.418, 8.766, 21.773], [-0.421, 11.217, 25.76], [1.717, 9.977, 23.778], [-0.419, 8.748, 27.46], [-0.425, 11.219, 20.066], [8.109, 1.376, 21.766], [8.105, 3.826, 25.758], [10.24, 2.599, 23.768], [8.111, 1.371, 27.46], [8.107, 3.804, 20.071], [5.981, 5.055, 21.789], [5.98, 7.521, 25.756], [8.1, 6.291, 23.774], [5.978, 5.065, 27.455], [6.003, 7.512, 20.095], [3.845, 8.765, 21.787], [3.849, 11.216, 25.759], [5.982, 9.994, 23.774], [3.841, 8.754, 27.456], [3.864, 11.23, 20.07], [-0.0, -0.014, 16.65], [3.456, 0.836, 16.739], [0.987, 3.387, 16.676], [-1.465, 5.977, 16.656], [-3.931, 8.543, 16.729], [6.877, 1.711, 16.652], [4.501, 4.298, 16.612], [1.97, 6.736, 16.613], [-0.513, 9.368, 16.74], [10.328, 2.556, 16.705], [7.887, 5.134, 16.67], [5.342, 7.709, 16.604], [2.927, 10.229, 16.668], [1.58, 1.418, 15.047], [4.824, 2.22, 15.037], [2.487, 4.71, 15.005], [0.006, 7.492, 15.037], [-2.454, 9.944, 15.059], [8.368, 3.124, 15.051], [5.991, 5.76, 14.998], [3.328, 8.271, 14.998], [0.921, 10.706, 15.046], [-0.997, 3.98, 15.054], [-3.487, 6.62, 15.043], [6.974, 9.033, 15.03], [10.825, 0.576, 15.05], [0.001, -0.004, 13.449], [3.445, 0.819, 13.371], [0.951, 3.372, 13.405], [-1.468, 5.97, 13.451], [-3.905, 8.541, 13.371], [6.882, 1.709, 13.452], [4.489, 4.27, 13.4], [1.946, 6.753, 13.4], [-0.523, 9.386, 13.369], [10.33, 2.558, 13.422], [7.919, 5.108, 13.397], [5.367, 7.716, 13.394], [2.931, 10.271, 13.401], [-0.492, 1.988, 10.313], [2.952, 2.84, 10.313], [0.492, 5.396, 10.313], [-1.968, 7.952, 10.313], [-4.427, 10.508, 10.313], [6.395, 3.692, 10.313], [3.935, 6.248, 10.313], [1.476, 8.804, 10.313], [5.411, 0.284, 10.313], [9.838, 4.544, 10.313], [7.379, 7.1, 10.313], [4.919, 9.656, 10.313], [8.855, 1.136, 10.313], [1.476, 1.42, 8.687], [4.919, 2.272, 8.687], [2.46, 4.828, 8.687], [0.0, 7.384, 8.687], [-2.46, 9.94, 8.687], [8.363, 3.124, 8.687], [5.903, 5.68, 8.687], [3.443, 8.236, 8.687], [0.984, 10.792, 8.687], [-0.984, 3.976, 8.687], [-3.443, 6.532, 8.687], [6.887, 9.088, 8.687], [10.822, 0.568, 8.687], [-0.492, 1.988, 7.05], [2.952, 2.84, 7.05], [0.492, 5.396, 7.05], [-1.968, 7.952, 7.05], [-4.427, 10.508, 7.05], [6.395, 3.692, 7.05], [3.935, 6.248, 7.05], [1.476, 8.804, 7.05], [5.411, 0.284, 7.05], [9.838, 4.544, 7.05], [7.379, 7.1, 7.05], [4.919, 9.656, 7.05], [8.855, 1.136, 7.05]]}}, {"contact_thickness": "2 layers", "contact_strains": [-0.0184, -0.0184], "area_A2": 188.89, "weight": 0.601, "values": {"electron_barrier_eV": 0.547, "hole_barrier_eV": 0.187, "work_function_of_slab_underside_eV": 5.568, "vacuum_level_change_on_adding_sheet_eV": -0.582, "rigid_work_of_separation_J_per_m2": 0.307, "spacing_between_outer_planes_A": 3.375}, "largest_force_eV_per_A": 0.03, "structure_from_learned_potential": {"cell_A": [[0.0, 14.769, 0.0], [-12.79, -7.384, 0.0], [0.0, 0.0, 34.768]], "symbols": ["Sb", "Sb", "Te", "Te", "Te", "Sb", "Sb", "Te", "Te", "Te", "Sb", "Sb", "Te", "Te", "Te", "Sb", "Sb", "Te", "Te", "Te", "Sb", "Sb", "Te", "Te", "Te", "Sb", "Sb", "Te", "Te", "Te", "Sb", "Sb", "Te", "Te", "Te", "Sb", "Sb", "Te", "Te", "Te", "Sb", "Sb", "Te", "Te", "Te", "Sb", "Sb", "Te", "Te", "Te", "Sb", "Sb", "Te", "Te", "Te", "Sb", "Sb", "Te", "Te", "Te", "Se", "Se", "Se", "Se", "Se", "Se", "Se", "Se", "Se", "Se", "Se", "Se", "Se", "Se", "Se", "Se", "Se", "Se", "Se", "Ta", "Ta", "Ta", "Ta", "Ta", "Ta", "Ta", "Ta", "Ta", "Ta", "Ta", "Ta", "Ta", "Ta", "Ta", "Ta", "Ta", "Ta", "Ta", "Se", "Se", "Se", "Se", "Se", "Se", "Se", "Se", "Se", "Se", "Se", "Se", "Se", "Se", "Se", "Se", "Se", "Se", "Se", "Se", "Se", "Se", "Se", "Se", "Se", "Se", "Se", "Se", "Se", "Se", "Se", "Se", "Se", "Se", "Se", "Se", "Se", "Se", "Ta", "Ta", "Ta", "Ta", "Ta", "Ta", "Ta", "Ta", "Ta", "Ta", "Ta", "Ta", "Ta", "Ta", "Ta", "Ta", "Ta", "Ta", "Ta", "Se", "Se", "Se", "Se", "Se", "Se", "Se", "Se", "Se", "Se", "Se", "Se", "Se", "Se", "Se", "Se", "Se", "Se", "Se"], "positions_A": [[-10.895, -3.234, 22.075], [-10.89, -0.773, 26.055], [-8.753, -1.996, 24.06], [-10.886, -3.226, 27.766], [-10.906, -0.757, 20.376], [-6.62, -3.239, 22.071], [-6.625, -0.771, 26.059], [-4.495, -1.999, 24.063], [-6.628, -3.227, 27.768], [-6.609, -0.771, 20.385], [-8.754, 0.469, 22.076], [-8.756, 2.918, 26.056], [-6.618, 1.689, 24.064], [-8.749, 0.462, 27.768], [-8.747, 2.956, 20.373], [-10.885, 4.161, 22.075], [-10.888, 6.613, 26.059], [-8.753, 5.381, 24.073], [-10.881, 4.153, 27.764], [-10.89, 6.619, 20.366], [-4.478, 0.46, 22.065], [-4.493, 2.924, 26.055], [-2.357, 1.696, 24.075], [-4.495, 0.454, 27.767], [-4.472, 2.937, 20.363], [-6.618, 4.162, 22.07], [-6.62, 6.613, 26.053], [-4.488, 5.383, 24.087], [-6.624, 4.152, 27.765], [-6.621, 6.616, 20.364], [-8.759, 7.842, 22.077], [-8.753, 10.305, 26.058], [-6.624, 9.075, 24.073], [-8.759, 7.852, 27.765], [-8.778, 10.29, 20.377], [-0.224, 0.458, 22.078], [-0.232, 2.926, 26.054], [1.905, 1.696, 24.072], [-0.232, 0.458, 27.764], [-0.235, 2.92, 20.363], [-2.356, 4.153, 22.055], [-2.363, 6.614, 26.052], [-0.227, 5.392, 24.082], [-2.362, 4.15, 27.765], [-2.362, 6.617, 20.351], [-4.488, 7.84, 22.06], [-4.492, 10.304, 26.053], [-2.364, 9.078, 24.084], [-4.496, 7.851, 27.765], [-4.478, 10.283, 20.366], [-0.23, 7.851, 22.058], [-0.233, 10.302, 26.056], [1.903, 9.079, 24.068], [-0.222, 7.847, 27.765], [-0.225, 10.315, 20.362], [-2.351, 11.532, 22.073], [-2.364, 14.0, 26.056], [-0.23, 12.77, 24.072], [-2.362, 11.536, 27.765], [-2.332, 13.984, 20.368], [-11.511, -4.217, 16.969], [-8.16, -3.815, 16.905], [-10.163, -1.13, 16.902], [-12.2, 1.577, 16.978], [-6.846, -0.739, 16.864], [-8.848, 1.945, 16.917], [-10.872, 4.686, 16.995], [-3.509, -0.34, 16.942], [-5.517, 2.345, 16.938], [-7.514, 5.07, 16.985], [-9.509, 7.828, 16.988], [-0.11, 0.052, 17.003], [-2.134, 2.76, 16.997], [-4.152, 5.476, 17.013], [-6.165, 8.229, 16.981], [-0.748, 5.868, 16.997], [-2.8, 8.608, 17.007], [-4.84, 11.347, 16.926], [-1.472, 11.714, 16.989], [-9.977, -3.079, 15.232], [-6.606, -2.683, 15.195], [-8.635, 0.04, 15.19], [-10.66, 2.763, 15.28], [-5.263, 0.437, 15.216], [-7.293, 3.156, 15.259], [-9.312, 5.87, 15.314], [-1.9, 0.822, 15.302], [-3.924, 3.544, 15.306], [-5.943, 6.261, 15.321], [-7.956, 8.972, 15.273], [-11.324, -6.183, 15.311], [-0.556, 3.921, 15.313], [-2.573, 6.647, 15.338], [-4.586, 9.368, 15.292], [-12.003, -0.353, 15.274], [-1.224, 9.758, 15.318], [-3.24, 12.484, 15.265], [-12.671, 5.485, 15.323], [-11.575, -4.255, 13.609], [-8.189, -3.874, 13.555], [-10.232, -1.133, 13.555], [-12.237, 1.6, 13.613], [-6.827, -0.731, 13.523], [-8.871, 2.015, 13.567], [-10.884, 4.72, 13.628], [-3.441, -0.341, 13.582], [-5.481, 2.407, 13.583], [-7.515, 5.121, 13.621], [-9.542, 7.803, 13.621], [-0.103, 0.039, 13.634], [-2.127, 2.77, 13.63], [-4.142, 5.497, 13.645], [-6.153, 8.191, 13.618], [-0.802, 5.862, 13.632], [-2.785, 8.58, 13.641], [-4.786, 11.292, 13.572], [-1.431, 11.696, 13.625], [-11.668, -2.332, 10.363], [-8.302, -1.943, 10.363], [-10.322, 0.777, 10.363], [-12.341, 3.498, 10.363], [-6.956, 1.166, 10.363], [-8.975, 3.886, 10.363], [-10.995, 6.607, 10.363], [-3.59, 1.555, 10.363], [-5.61, 4.275, 10.363], [-7.629, 6.996, 10.363], [-9.648, -5.052, 10.363], [-0.224, 1.943, 10.363], [-2.244, 4.664, 10.363], [-4.263, 7.384, 10.363], [-6.283, 10.105, 10.363], [-0.898, 7.773, 10.363], [-2.917, 10.493, 10.363], [-4.936, -1.555, 10.363], [-1.571, 13.603, 10.363], [-9.873, -3.109, 8.689], [-6.507, -2.72, 8.689], [-8.527, 0.0, 8.689], [-10.546, 2.72, 8.689], [-5.161, 0.389, 8.689], [-7.18, 3.109, 8.689], [-9.2, 5.83, 8.689], [-1.795, 0.777, 8.689], [-3.814, 3.498, 8.689], [-5.834, 6.218, 8.689], [-7.854, 8.939, 8.689], [-11.219, -6.218, 8.689], [-0.449, 3.886, 8.689], [-2.468, 6.607, 8.689], [-4.488, 9.328, 8.689], [-11.892, -0.389, 8.689], [-1.122, 9.716, 8.689], [-3.141, 12.437, 8.689], [-12.566, 5.441, 8.689], [-11.668, -2.332, 7.0], [-8.302, -1.943, 7.0], [-10.322, 0.777, 7.0], [-12.341, 3.498, 7.0], [-6.956, 1.166, 7.0], [-8.975, 3.886, 7.0], [-10.995, 6.607, 7.0], [-3.59, 1.555, 7.0], [-5.61, 4.275, 7.0], [-7.629, 6.996, 7.0], [-9.648, -5.052, 7.0], [-0.224, 1.943, 7.0], [-2.244, 4.664, 7.0], [-4.263, 7.384, 7.0], [-6.283, 10.105, 7.0], [-0.898, 7.773, 7.0], [-2.917, 10.493, 7.0], [-4.936, -1.555, 7.0], [-1.571, 13.603, 7.0]]}, "structure_after_dft": {"cell_A": [[0.0, 14.769, 0.0], [-12.79, -7.384, 0.0], [0.0, 0.0, 34.768]], "symbols": ["Sb", "Sb", "Te", "Te", "Te", "Sb", "Sb", "Te", "Te", "Te", "Sb", "Sb", "Te", "Te", "Te", "Sb", "Sb", "Te", "Te", "Te", "Sb", "Sb", "Te", "Te", "Te", "Sb", "Sb", "Te", "Te", "Te", "Sb", "Sb", "Te", "Te", "Te", "Sb", "Sb", "Te", "Te", "Te", "Sb", "Sb", "Te", "Te", "Te", "Sb", "Sb", "Te", "Te", "Te", "Sb", "Sb", "Te", "Te", "Te", "Sb", "Sb", "Te", "Te", "Te", "Se", "Se", "Se", "Se", "Se", "Se", "Se", "Se", "Se", "Se", "Se", "Se", "Se", "Se", "Se", "Se", "Se", "Se", "Se", "Ta", "Ta", "Ta", "Ta", "Ta", "Ta", "Ta", "Ta", "Ta", "Ta", "Ta", "Ta", "Ta", "Ta", "Ta", "Ta", "Ta", "Ta", "Ta", "Se", "Se", "Se", "Se", "Se", "Se", "Se", "Se", "Se", "Se", "Se", "Se", "Se", "Se", "Se", "Se", "Se", "Se", "Se", "Se", "Se", "Se", "Se", "Se", "Se", "Se", "Se", "Se", "Se", "Se", "Se", "Se", "Se", "Se", "Se", "Se", "Se", "Se", "Ta", "Ta", "Ta", "Ta", "Ta", "Ta", "Ta", "Ta", "Ta", "Ta", "Ta", "Ta", "Ta", "Ta", "Ta", "Ta", "Ta", "Ta", "Ta", "Se", "Se", "Se", "Se", "Se", "Se", "Se", "Se", "Se", "Se", "Se", "Se", "Se", "Se", "Se", "Se", "Se", "Se", "Se"], "positions_A": [[-10.901, -3.232, 22.014], [-10.895, -0.764, 25.994], [-8.757, -1.992, 23.992], [-10.889, -3.224, 27.694], [-10.913, -0.749, 20.314], [-6.626, -3.233, 22.018], [-6.624, -0.766, 26.002], [-4.498, -2.0, 23.996], [-6.632, -3.225, 27.698], [-6.619, -0.768, 20.317], [-8.757, 0.471, 22.018], [-8.755, 2.923, 25.999], [-6.619, 1.69, 23.998], [-8.75, 0.466, 27.697], [-8.747, 2.96, 20.316], [-10.886, 4.166, 22.007], [-10.887, 6.617, 26.005], [-8.754, 5.382, 24.007], [-10.882, 4.158, 27.693], [-10.892, 6.62, 20.297], [-4.487, 0.462, 22.013], [-4.487, 2.93, 25.993], [-2.357, 1.696, 24.011], [-4.494, 0.454, 27.697], [-4.471, 2.939, 20.308], [-6.623, 4.168, 22.011], [-6.616, 6.612, 25.992], [-4.487, 5.382, 24.033], [-6.623, 4.155, 27.695], [-6.624, 6.615, 20.305], [-8.766, 7.846, 22.009], [-8.754, 10.309, 25.999], [-6.628, 9.075, 24.009], [-8.762, 7.854, 27.694], [-8.786, 10.296, 20.32], [-0.226, 0.458, 22.005], [-0.232, 2.935, 25.993], [1.903, 1.699, 24.004], [-0.233, 0.459, 27.693], [-0.237, 2.927, 20.301], [-2.359, 4.156, 21.988], [-2.363, 6.617, 25.995], [-0.23, 5.396, 24.027], [-2.361, 4.15, 27.699], [-2.364, 6.617, 20.29], [-4.492, 7.843, 21.992], [-4.494, 10.302, 25.995], [-2.369, 9.077, 24.028], [-4.499, 7.852, 27.699], [-4.489, 10.277, 20.312], [-0.232, 7.852, 21.994], [-0.238, 10.305, 25.994], [1.9, 9.082, 24.004], [-0.222, 7.852, 27.698], [-0.229, 10.312, 20.304], [-2.351, 11.533, 22.014], [-2.362, 14.005, 25.998], [-0.233, 12.772, 24.004], [-2.363, 11.538, 27.694], [-2.338, 13.982, 20.313], [-11.429, -4.286, 16.905], [-8.054, -3.863, 16.908], [-10.077, -1.205, 16.872], [-12.089, 1.54, 17.006], [-6.738, -0.78, 16.766], [-8.747, 1.904, 16.916], [-10.754, 4.62, 16.996], [-3.402, -0.384, 16.931], [-5.428, 2.329, 16.889], [-7.419, 5.044, 16.931], [-9.387, 7.802, 16.983], [-0.041, 0.007, 16.977], [-2.036, 2.703, 17.014], [-4.065, 5.418, 16.944], [-6.062, 8.188, 17.005], [-0.632, 5.822, 16.939], [-2.701, 8.58, 16.931], [-4.699, 11.305, 16.887], [-1.35, 11.674, 16.925], [-9.837, -3.158, 15.212], [-6.49, -2.802, 15.17], [-8.605, 0.028, 15.17], [-10.561, 2.662, 15.256], [-5.092, 0.439, 15.183], [-7.244, 3.114, 15.231], [-9.288, 5.877, 15.296], [-1.852, 0.809, 15.265], [-3.746, 3.435, 15.266], [-5.861, 6.282, 15.287], [-7.791, 8.959, 15.253], [-11.212, -6.334, 15.29], [-0.511, 3.843, 15.282], [-2.465, 6.594, 15.299], [-4.577, 9.31, 15.256], [-11.872, -0.301, 15.25], [-1.044, 9.703, 15.285], [-3.119, 12.486, 15.229], [-12.462, 5.468, 15.297], [-11.472, -4.32, 13.621], [-8.082, -3.918, 13.505], [-10.133, -1.209, 13.536], [-12.114, 1.56, 13.528], [-6.73, -0.775, 13.546], [-8.771, 1.967, 13.513], [-10.759, 4.65, 13.584], [-3.339, -0.384, 13.514], [-5.406, 2.382, 13.556], [-7.426, 5.089, 13.618], [-9.41, 7.781, 13.589], [-0.022, -0.007, 13.604], [-2.02, 2.712, 13.538], [-4.058, 5.439, 13.641], [-6.058, 8.156, 13.534], [-0.664, 5.815, 13.628], [-2.68, 8.56, 13.644], [-4.655, 11.26, 13.539], [-1.305, 11.66, 13.623], [-11.668, -2.332, 10.461], [-8.302, -1.943, 10.461], [-10.322, 0.777, 10.461], [-12.341, 3.498, 10.461], [-6.956, 1.166, 10.461], [-8.975, 3.886, 10.461], [-10.995, 6.607, 10.461], [-3.59, 1.555, 10.461], [-5.61, 4.275, 10.461], [-7.629, 6.996, 10.461], [-9.648, -5.052, 10.461], [-0.224, 1.943, 10.461], [-2.244, 4.664, 10.461], [-4.263, 7.384, 10.461], [-6.283, 10.105, 10.461], [-0.898, 7.773, 10.461], [-2.917, 10.493, 10.461], [-4.936, -1.555, 10.461], [-1.571, 13.603, 10.461], [-9.873, -3.109, 8.786], [-6.507, -2.72, 8.786], [-8.527, 0.0, 8.786], [-10.546, 2.72, 8.786], [-5.161, 0.389, 8.786], [-7.18, 3.109, 8.786], [-9.2, 5.83, 8.786], [-1.795, 0.777, 8.786], [-3.814, 3.498, 8.786], [-5.834, 6.218, 8.786], [-7.854, 8.939, 8.786], [-11.219, -6.218, 8.786], [-0.449, 3.886, 8.786], [-2.468, 6.607, 8.786], [-4.488, 9.328, 8.786], [-11.892, -0.389, 8.786], [-1.122, 9.716, 8.786], [-3.141, 12.437, 8.786], [-12.566, 5.441, 8.786], [-11.668, -2.332, 7.1], [-8.302, -1.943, 7.1], [-10.322, 0.777, 7.1], [-12.341, 3.498, 7.1], [-6.956, 1.166, 7.1], [-8.975, 3.886, 7.1], [-10.995, 6.607, 7.1], [-3.59, 1.555, 7.1], [-5.61, 4.275, 7.1], [-7.629, 6.996, 7.1], [-9.648, -5.052, 7.1], [-0.224, 1.943, 7.1], [-2.244, 4.664, 7.1], [-4.263, 7.384, 7.1], [-6.283, 10.105, 7.1], [-0.898, 7.773, 7.1], [-2.917, 10.493, 7.1], [-4.936, -1.555, 7.1], [-1.571, 13.603, 7.1]]}}], "notes_on_the_results": {"notes": ["in the first cell, the contact's top layer has distorted, by up to 0.13 Å, as in a charge density wave that fits this cell or by the sheet's pull, while the slab's bottom was held flat, so the barriers and the step in the vacuum level include any change that this makes in the contact", "in the second cell, the contact's top layer has distorted, by up to 0.17 Å, as in a charge density wave that fits this cell or by the sheet's pull, while the slab's bottom was held flat, so the barriers and the step in the vacuum level include any change that this makes in the contact"]}, "run_times": ["starting structure from the learned potential PET-MAD, 2 runs (123 to 174 atoms): 39 to 111 s each on 16 vCPUs (AMD EPYC).", "r²SCAN+rVV10 relaxation in our DFT code, 3 runs (123 to 174 atoms): 1,980 to 5,692 s each on 60 vCPUs (AMD EPYC).", "r²SCAN+rVV10 single point in our DFT code, 2 runs (123 to 174 atoms): 271 to 390 s each on 60 vCPUs (AMD EPYC).", "r²SCAN+rVV10 single points on the whole and its two parts in our DFT code, 2 runs (123 to 174 atoms): 431 to 433 s each on 60 vCPUs (AMD EPYC, Intel Xeon)."]}